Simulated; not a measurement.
{"formula": "La4Ag2GaAl", "space_group": "R-3m", "property": "optical response and colour of a metal", "method": {"name": "r²SCAN", "program": "dft", "known_error": "In our tests on 21 metals, its reflectance near 633 nm missed the measured one by 4 percentage points in the median, but by 19 to 28 in copper, TiN and AuAl₂, and in an earlier test by 38 in VN."}, "notes": ["The spectrum is that of independent particles, without local fields or spin–orbit coupling. The free electrons' damping isn't calculated, but taken as 0.1 eV. The transitions between bands are smeared by 0.1 eV, and their lifetimes, which would smooth peaks and dips, are left out.", "A reflectance is a flat surface's at normal incidence, and the colour is that of its mirror reflection in daylight. They and ε are means over polarisations. The film is free-standing and has that mean ε, and the sunlight is AM1.5G. The sphere is far smaller than the wavelength, and a value for a range is a mean over photon energy. The dip is the lowest clear local minimum from 390 to 750 nm, and its place is only rough.", "r²SCAN puts the filled d bands of Ag too high, so any transitions from them begin too low, in a true metal by some tenths of an eV. These are the figures of the magnetic order that is given, and can change much with that order. The plasma energy and colour can be far off if the moments are false. r²SCAN misplaces the f levels of La, so the transitions from or to them are unreliable.", "The lowest plasmon is taken as the first energy at which ε₁ rises through zero with an ε₂ under 2, or under 5 if that zero is sharp. The strongest peak of energy loss can lie far higher. Over 8 eV ε₁ often grazes zero, so the plasmon can be many eV wide, and another zero could have counted. Its energy hasn't been tested against measurement."], "caution": "The crystal's structure or ground state is in some doubt; see the notes after the results.", "structure": {"cell": {"a": 5.404, "c": 26.48}, "sites": [["La", "6c", 0, 0, 0.1221], ["La", "6c", 0, 0, 0.3725], ["Ag", "6c", 0, 0, 0.2438], ["Ga", "3a", 0, 0, 0], ["Al", "3b", 0, 0, 0.5]], "relaxed_in": "r²SCAN", "starting_structure": "a calculated one from the Alexandria database"}, "values": {"unscreened_plasma_energy_of_free_electrons_eV": 2.55, "polarisation_of_plasmon_and_onset": "none, as they are those of the mean ε", "lowest_plasmon_eV": 11.13, "interband_onset_eV": null, "reflectance_percent": {"450 nm": 55, "550 nm": 57, "633 nm": 54, "650 nm": 54}, "permittivity_at_633_nm": {"ε1": -1.2, "ε2": 19}, "dip_in_reflectance": {"wavelength_nm": 630, "reflectance_percent": 54}, "interband_ε2": {"0.5 eV": 39, "0.75 eV": 65, "1 eV": 39, "1.25 eV": 27, "1.5 eV": 25, "2 eV": 19, "3 eV": 9.4, "5 eV": 7.4}, "plasmonic_quality_−ε1/ε2_at_633_nm": 0.06, "colour_CIELAB": {"L*": 80, "a*": -4, "b*": 1, "C*": 4}, "sunlight_absorbed_by_an_opaque_piece_percent": 41, "daylight_through_a_10_nm_film_percent": 23, "width_of_hyperbolic_range_eV": 0.0, "absorption_of_a_small_sphere_in_water_um2_per_um3": {"400 to 700 nm": 19, "700 to 1350 nm": 5.4}, "mean_interband_ε2_from_800_to_2500_nm": 41}, "ground_state": {"method": "r²SCAN", "program": "dft", "energy_above_hull_meV_per_atom": 39, "magnetic_order": "ferromagnetic", "kind_of_order_is_decided_in_this_method": false}, "notes_on_the_results": {"notes": ["The free electrons' plasma energy is 2.55 eV (2.6 across c and 2.5 along c). The mean ε₁ first rises through zero at 0.39 eV, but with an ε₂ of 51 that is too damped to count as a plasmon. The lowest zero that is sharp, or has little loss, is the plasmon at 11.13 eV.", "Up to 8 eV, the mean ε₂ of the transitions between bands has local peaks of 66 at 0.7 eV and 6.7 at 5.9 eV. It is already over 1 at 0.3 eV, the lowest energy that is looked at, so no onset is given. A clear window, in which it stays under 1 just above the plasmon, is looked for only where the plasmon lies under 5 eV.", "Between 0.5 and 5 eV, a small sphere of it in water absorbs with its most prominent peak at 4.71 eV, where its cross-section for each volume is 72 μm² per μm³ and ε is −0.80 + 5.5i. The sphere's plasmon needs ε₁ near −3.5 and a small ε₂.", "From 4.79 eV to 4.95 eV, ε₁ is negative for one polarisation and positive for another. But to count as hyperbolic it has to be larger in size than ε₂ in both, and no such range is 0.05 eV wide. Within that stretch it comes nearest at 4.82 eV, where ε is 0.35 + 5.7i across c and −0.29 + 5.8i along c.", "The remaining notes are on the crystal's structure and ground state.", "The magnetic order is undecided, since the lowest states are too close to rank with confidence. DFT often gives a metal weak moments that the real one lacks, so this one's may not be real."]}, "run_times": {"this_property": ["r²SCAN single point with independent-particle optics (8 atoms, 500 k-points, 162 bands, k·p interpolation between the k-points, spin-polarised): 81 s on 16 vCPUs (AMD EPYC)."]}}